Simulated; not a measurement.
{"formula": "ZnGa2O4", "space_group": "Fd-3m", "property": "the elastic constants, and the bulk, shear and Young's moduli", "method": {"name": "small strains, starting from the crystal as relaxed in r²SCAN", "program": "our DFT code", "run_in": "r²SCAN", "as_run": ["Our DFT code strained the relaxed crystal, in r²SCAN."], "in_general": "The cell is strained slightly along each independent direction, its atoms are relaxed, and the elastic constants are read from the stresses, in the ground state's own method and magnetic order. The moduli are Hill's means for a dense polycrystal at 0 K. They say how a perfect crystal gives at first, and nothing of when it yields or breaks. Our DFT code, VASP or ABINIT gives the forces and stresses, and our own scripts fit the constants to them. Outside our DFT code they also relax the atoms, and they correct VASP's stress for its cutoff."}, "notes": ["Our DFT code strained the relaxed crystal, in r²SCAN."], "values": {"bulk_modulus_in_GPa": 198, "shear_modulus_in_GPa": 87, "Young's_modulus_in_GPa": 228}, "structure": {"origin_choice": 2, "cell": {"a": 8.328}, "sites": [["Zn", "8a", 0.125, 0.125, 0.125], ["Ga", "16d", 0.5, 0.5, 0.5], ["O", "32e", 0.2616, 0.2616, 0.2616]], "relaxed_in": "r²SCAN", "starting_structure": "a calculated one from the Materials Project"}, "notes_on_the_results": {"notes": ["Elastic constants in GPa (atoms relaxed under strains of about 1%): C₁₁ = 271, C₁₂ = 161, C₄₄ = 119.", "A polycrystal, by Hill's mean: bulk modulus 198 GPa, shear modulus 87.2 GPa, Young's modulus 228 GPa, Poisson's ratio 0.31."]}, "run_times": {"this_calculation": ["Our DFT code, r²SCAN relaxation in a fixed cell for the elastic constants, 2 runs (14 atoms, 5×5×5 k-mesh): 12 s (4 steps) and 12 s (5 steps) on 16 vCPUs (Intel Xeon)."]}}